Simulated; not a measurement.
{"material": "amorphous Si₉₅Sr₅ oxynitride with 93% N", "nominal_atomic_percent": {"N": 53.1, "O": 4.0, "Si": 40.75, "Sr": 2.14}, "how_its_cells_were_made": "The learned potential PET-MAD-S 1.6 cooled 6 melts of about 98 atoms (starting temperature 3500 to 4300 K) at 78 to 95 K/ps, with its pressure corrected to DFT's, to 45% of their starting temperature, and then to 300 K in a few ps. VASP, in r²SCAN+rVV10 without spin, then relaxed each glass's atoms and volume at 0 K. Springs kept the hot anions from pairing. So fast a quench leaves more disorder than a real glass has, and the composition may really crystallise or unmix.", "cells": 6, "density": {"method": "The volume that VASP's r²SCAN+rVV10 gave after the learned potential's quench.", "known_error": "It was 4% from the measured density (root mean square) in 45 oxide glasses and dense films.", "g_per_cm3": 3.1}, "thermal_conductivity": {"method": "Calculated by the harmonic theory of Allen and Feldman, in r²SCAN+rVV10 without spin, by our plane-wave PAW DFT code. That relaxed each cell's atoms again at its volume, to 0.003 eV/Å, and found its force constants by perturbation theory, at 500 eV and Γ. They were interpolated to 4×4×4 wavevectors, with the long-ranged forces of the Born charges. A mode's diffusivity sums its couplings to the others by the heat flux, and we gave that sum's delta function a Gaussian's standard deviation of 1.8 to 1.9 meV, which is four spacings of the lower half of the modes. The modes have Bose–Einstein statistics, and the structure is frozen at every temperature. Anharmonicity, the long free paths of sound waves, any electrons' heat and a film's interfaces are left out.", "known_error": "It usually reads low, and it failed its check on films. For about 55 bulk oxide glasses at room temperature, it gave a median 0.8 of the measured value, and 0.65 to 1.1 for eight in ten. About a quarter of those were measured as diffusivities, which we multiplied by our own heat capacities. For 19 oxide and nitride films the median was 0.8 too, but that range was 0.5 to 1.6, and it predicted the changes between one laboratory's films no better than assuming none. In–Zn and In–Ga–Zn oxides read 0.45 to 0.75, and no oxide of Hf or Zr could be checked. Other temperatures are nearly unchecked, and the cold values can be much lower still, as Si₃N₄'s was at 100 K.", "numerical_tests": "In tests on three to fourteen oxide cells each, other k-points, a higher cutoff or HSE06 moved the value at 300 K by under 2%. Twice the atoms moved Al₂O₃'s by 2%, and SiO₂'s by −1 ± 8%. VASP's force constants, with our own sum, agreed within 3% in two cells.", "cautions": ["Some of these results are doubtful; see the notes after them."], "at_300_k_w_per_m_k": 1.3, "its_standard_error_over_the_cells": 0.02, "by_cell_at_300_k_w_per_m_k": {"1": 1.34, "2": 1.36, "3": 1.3, "4": 1.21, "5": 1.3, "6": 1.28}, "thermal_diffusivity_at_300_k_mm2_per_s": 0.64, "by_temperature_w_per_m_k": {"100 K": 0.448, "150 K": 0.746, "200 K": 0.983, "250 K": 1.16, "300 K": 1.3, "400 K": 1.48, "500 K": 1.59, "600 K": 1.66}, "notes_on_the_results": {"cautions": ["In cell 4, the Bragg reflections are near or over our limit for a glass, so there may be some crystalline order.", "In cells 1, 2, 3, 5 and 6, halving or doubling the Gaussian changes the value at 100 K by 10 to 12%."]}}, "minimum_thermal_conductivity": {"method": "Cahill and Pohl's formula, for comparison, with the speeds of sound from Voigt's averages of VASP's r²SCAN+rVV10 elastic constants. For those a learned potential proposed how the ions follow a strain.", "known_error": "For about 75 oxides and nitrides, the value at 300 K was a median 1.0 times the measured one, and 0.7 to 1.6 for eight in ten. Such cells' Young's moduli average about a fifth under the measured ones, so the speeds are probably a tenth low.", "longitudinal_and_transverse_speeds_km_per_s": [9.48, 5.48], "at_300_k_w_per_m_k": 1.5, "at_high_temperature_w_per_m_k": 2.2}, "thermodynamics": {"method": "Our harmonic sums over the same r²SCAN+rVV10 modes of our DFT code, at constant volume.", "known_error": "They weren't checked against measurements. They leave out anharmonicity, expansion, the glass transition and the configurational entropy.", "heat_capacity_j_per_g_k": {"100 K": 0.165, "150 K": 0.306, "200 K": 0.438, "250 K": 0.555, "300 K": 0.655, "400 K": 0.804, "500 K": 0.903, "600 K": 0.969}, "vibrational_entropy_at_300_k_j_per_k_and_mole_of_atoms": 10.7, "zero_point_energy_mev_per_atom": 109.0}, "vibrations": {"method": "Our sums over the same harmonic r²SCAN+rVV10 modes and Allen–Feldman diffusivities of our DFT code, with the cells pooled. A participation ratio is 1 where all atoms share a mode's energy equally.", "known_error": "They weren't checked against measurements. In four cells of various glasses, VASP's wavenumbers agreed within about 5 cm⁻¹ (root mean square). So small a cell describes the lowest band poorly, and overstates a localised mode's participation ratio.", "columns": ["per cent of the modes", "their mean diffusivity in mm²/s", "per cent of the conductivity at 300 K", "their mean participation ratio at Γ", "per cent of the infrared intensity at Γ, by the Born charges of every cell"], "by_wavenumber_per_cm": {"0 to 100": [1.7, 1.36, 6.5, 0.03, 0.1], "100 to 200": [7.4, 0.911, 17.8, 0.36, 0.7], "200 to 300": [11.2, 0.801, 22.1, 0.5, 1.0], "300 to 400": [13.3, 0.726, 21.4, 0.49, 2.6], "400 to 500": [12.3, 0.614, 14.6, 0.47, 6.1], "500 to 600": [8.3, 0.517, 7.0, 0.46, 6.1], "600 to 700": [9.0, 0.386, 4.6, 0.37, 7.6], "700 to 800": [8.5, 0.217, 2.0, 0.28, 16.0], "800 to 900": [9.1, 0.226, 1.7, 0.24, 25.9], "900 to 1000": [8.1, 0.261, 1.3, 0.23, 17.1], "1000 to 1100": [6.2, 0.265, 0.8, 0.17, 10.3], "1100 to 1200": [3.5, 0.185, 0.2, 0.08, 3.9], "1200 to 1300": [1.2, 0.078, 0.0, 0.04, 2.1], "1300 to 1400": [0.3, 0.017, 0.0, 0.02, 0.4]}}, "dielectric_response": {"method": "Perturbation theory in r²SCAN+rVV10 by our DFT code, on a shifted 2×2×2 mesh, with the ions' part from the harmonic modes at Γ. One soft mode can dominate that part in a cell, so these are medians over every cell.", "known_error": "These weren't themselves checked against measurements. In 356 oxide cells both constants were a median 2% above those of a method in VASP, whose static constant erred by about 25% against measured oxides. That one was 1.6 to 1.8 times too high for five of nine films with much La or Zr, and only 0.4 to 0.6 of the four highest measured constants, those of Nb₂O₅, SrTa₂O₆, LaLuO₃ and a bismuth borate.", "electronic_dielectric_constant": 4.0, "static_dielectric_constant": 8.65, "mean_born_charges_e": {"N": -2.43, "O": -2.08, "Si": 3.25, "Sr": 2.57}}, "run_times": ["r²SCAN+rVV10 relaxation, perturbation theory with a field and Allen–Feldman sums in our DFT code, 6 runs (98 atoms): 286 to 380 s each on 16 vCPUs (AMD EPYC, Intel Xeon)."]}